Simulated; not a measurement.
{"title": "H₂O breaking the Si–O back bond of (*O)₃Si(OH), with a second H₂O as the proton's relay, on amorphous SiO₂ with 1.4 free OH per nm², at site 2", "sort": "cleavage of a back bond", "process": "chemical etching, by neutral molecules or atoms in a vacuum, with no ions, light or solvent", "equation": "(*O)₃Si(OH) + H₂O(g) + H₂O(g) → (*O)₂Si(OH)₂ + *OH + H₂O(g)", "notation": "A star marks an atom that is bound to the rest of the solid, a dot a dangling bond, and (g) one molecule or atom in the gas.", "surface": "amorphous SiO₂ with 1.4 free OH per nm². The values are those of this slab's site 2 alone, and a glass's other sites can differ widely, even with the same formula.", "molecules": ["H₂O, water"], "series": [{"series": "A molecule breaks one of a surface atom's bonds (the proton's relay: H₂O; the surface: amorphous SiO₂ with 1.4 free OH per nm²; the site: 2; the bond: to *O (a back bond); the atom's end groups: (OH); the atom's bonds to the solid: 3)", "what_changes": "the etchant", "here": "H₂O"}, {"series": "A molecule breaks one of a surface atom's bonds (the etchant: H₂O; the surface: amorphous SiO₂ with 1.4 free OH per nm²; the site: 2; the bond: to *O (a back bond); the atom's end groups: (OH); the atom's bonds to the solid: 3)", "what_changes": "the proton's relay", "here": "H₂O"}, {"series": "A molecule breaks one of a surface atom's bonds (the etchant: H₂O; the proton's relay: H₂O; the atom's end groups: (OH); the atom's bonds to the solid: 3; the kind of bond: one to the solid)", "what_changes": "the surface and its site, and where an atom has unlike bonds the one that breaks", "here": "amorphous SiO₂ with 1.4 free OH per nm²; site 2; (*O)₃Si(OH); bond to *O (a back bond)"}, {"series": "A molecule breaks one of a surface atom's bonds (the etchant: H₂O; the proton's relay: H₂O; the surface: amorphous SiO₂ with 1.4 free OH per nm²; the site: 2; the atom's end groups at first: (OH); the kind of bond: one to the solid; the earlier steps' gas: H₂O)", "what_changes": "the number of earlier steps on that atom", "here": "0, (*O)₃Si(OH), bond to *O (a back bond)"}], "method": {"slab": "The slab was cut from a glass that the learned potential PET-MAD-S 1.6 quenched from the melt, and that r²SCAN+rVV10 relaxed to zero stress. Its lower part is held, and the cut bonds there are capped with H or OH. That potential chose which silanols to condense, and annealed the top, and r²SCAN+rVV10 then chose among several forms. For this record DFT relaxed all but the 34 held atoms of the slab's 95 (Si₂₉H₈O₅₈), in a periodic cell of 12.05 by 12.04 Å at 91° (1.45 nm²) that is 27.5 Å high. The cell's sides and the held atoms' places were set beforehand, with our DFT code, another plane-wave PAW code.", "dft": "Plane-wave PAW DFT in VASP 6.6.1, with a cutoff of 500 eV, the Γ point alone, Gaussian smearing of 0.01 eV and a dipole correction. Each gas is one molecule in a box, at the same cutoff. The PAW datasets are VASP's H_GW, O_GW_new and Si, whose projectors are applied in real space on slabs. Structures were converged on r²SCAN+rVV10's own forces, to 0.03 eV/Å unless a doubt says otherwise, by our optimiser, in which a learned potential only chooses the next point. Each energy is then a single point from a fresh start, with its total moment held at a whole number. Where a closed shell on a slab had orbitals that polarise easily, or a narrow gap, a start with opposed moments was tried too, and a triplet if that won, if the gap was narrow or, in r²SCAN+rVV10, if one atom had filled and empty levels close together. A molecule with a small gap was tried at other total moments. Other methods began from r²SCAN+rVV10's moments, and on a slab kept an open shell's total. The lowest state is given, and that search can miss a lower one. The values in HSE06-D3(BJ), rev-vdW-DF2 and RPBE are such single points on r²SCAN+rVV10's structures, and not those methods' own minima or saddles. RPBE has no dispersion term, so can put a state that dispersion binds, as it does a large adsorbed molecule, far too high. Short launches in RPBE start each run, seed its spins, and print the charges of r²SCAN+rVV10's orbitals, which they then hold still. Their energies and forces, of which VASP can warn, aren't used. HSE06's exact exchange is on VASP's coarser grid (PRECFOCK = Fast), which by an estimate puts about 1% of such cases off by 0.02 to 0.05 eV, or over 10% of a small value.", "search": "Paths were searched with the potential PET-MAD (PET-MAD-S 1.6, learned from r²SCAN without spin), with D3(BJ) added. From 3 choices of reacting atoms it relaxed 179 poses with the bonds half made, tried to climb from 28 of them to saddles, and drove the bonds from 16 other starts, and found 36 paths, repeats included. 6 of the lowest paths were then tried in DFT. The record gives one that runs downhill from the gas if there is one, and otherwise the lowest, preferring those without side reactions. Each saddle has a negative curvature in DFT, and was followed down on both sides. A lower path, or another reaction altogether, may exist. Any barrier between the gas and the path's start wasn't searched for in DFT. Beside those counts, a second search from 40 new starts, with another learned potential, offered DFT two further paths. The lowest product was also sought by a second search, from new starts. Adsorbed forms were then sought again, by 236 relaxations on PET-MAD, this time also keeping those in which a proton passes to a base. DFT relaxed none of the new forms.", "clusters": "A value “on a cluster” is the slab's in HSE06-D3(BJ), plus the named method's less HSE06-D3(BJ)'s on H14O14Si6, which is cut from each structure around the reacting atoms, with H on its 9 cut bonds. A gas is its own cluster. Those runs are PySCF's, all-electron and scalar-relativistic (X2C), with density fitting and no counterpoise correction. The functionals are in x2c-TZVPPall with added diffuse functions, and the VV10 and rVV10 terms are evaluated on densities that were converged without them. Whatever the cluster leaves out, such as most of a molecule's binding by dispersion, stays the hybrid's. As a test of the cut, the change from r²SCAN+rVV10 to HSE06-D3(BJ) in the barrier differs by 0.03 eV between cluster and slab, or 2% of that value. In six steps of deposition, ωB97M-V's values on a cluster lay a mean 0.07 eV (6%) from its values on the whole slab in our DFT code, mostly binding more, and 0.19 eV (25%) for one adsorption.", "zero_point_terms": "They are harmonic, from the vibrations of 13 atoms at and around the reacting bonds, with all the others held. DFT's are from central differences of 0.03 Å, which soften the turning of an X–H, so that a free H₂'s or HF's reads up to about 200i cm⁻¹. "}, "known_errors": ["Where 17 saddles from the same search were set against experiments, mostly for small molecules on silicon and metals, r²SCAN+rVV10's energy from the gas was off by 0.38 eV on average (70% of their mean size), and too low in 16. Against seven measured activation energies of eliminations from silanes, halodisilanes and germanes in the gas, r²SCAN+rVV10 with zero-point terms was off by 0.18 eV on average (8%), and missed our mark on the changes between like reactions (0.28 eV off, or about 100% of their mean size). On those molecules ωB97M-V (7%) and CCSD(T) (5%) met our marks. The highest step of one atom's removal didn't predict the measured activation energies of eight whole etches of Si and SiO₂, and missed our mark. Three of those, all by halogens or their atoms, had a stage for which no path to a stable product was found, and the other five were off by 0.8 eV on average (about 80%). These checks, and any counts of repeated searches, are from calculations in our DFT code, another code. The quickest 26 of 28 steps that were searched afresh in both codes had the same sort of outcome, though in one a search found only a part of the path. Their r²SCAN+rVV10 barriers and other energies differed by a mean 0.018 eV (under 2%), and by at most 0.05 eV but for two reaction energies (0.13 and 0.28 eV), whose searches probably found different products. The other 2 weren't compared.", "In a random 44 steps with a whole barrier, a harder search from another seed moved that by a mean 0.04 eV (3%), and lowered no highest saddle by over 0.05 eV, but in two it found only a barrier 0.3 or 0.5 eV (5 or 48%) higher. Of eight with a partial or stray path, it lowered one by 1.05 eV (75% of those barriers' mean). Of 11 with no barrier, it gave a saddle in one. ", "Energies are electronic ones, extrapolated to no smearing, with no zero-point, thermal or entropy terms and no spin–orbit coupling. They hold for this slab and coverage, and the slab's size wasn't varied for this case.", "A lower adsorbed form may still lie nearby. "], "doubts": ["This is one patch of 1.5 nm² of one glass, whose sites differ from each other and from other patches'. It has strained small rings, and hollows about 5 Å deep. Its two silanols are a vicinal pair, with no hydrogen bond. One top Si is strongly flattened, and may be unusually reactive.", "Some of these results are doubtful; see the notes after them."], "reacting_bonds": {"mechanism_searched": "The reacting Si atom gains OH, and the O atom from which it parts gains H. The proton goes by way of a second H₂O, which takes it and gives up one of its own.", "site_and_mechanism": "by a relay", "bonds_to_form": ["Si72–O96", "O99–H97", "O93–H100"], "bonds_to_break": ["O96–H97", "O99–H100", "Si72–O93"]}, "outcome": "One saddle was found on the path.", "values": [{"quantity": "barrier", "definition": "The energy of the saddle less that of the adsorbed complex. The path itself starts 1.41 eV above the latter, and no barrier between those two was calculated.", "eV": {"r²SCAN+rVV10": 1.51, "HSE06-D3(BJ)": 1.57, "rev-vdW-DF2": 1.49, "RPBE": 1.75, "ωB97M-V on a cluster": 1.51}, "agreement": "The slab's 3 methods with dispersion span 0.08 eV, or 5% of r²SCAN+rVV10's value.", "zero_point_term_to_add_eV": {"r²SCAN+rVV10": -0.02}}, {"quantity": "saddle's energy from the gas", "definition": "The energy of the saddle less that of the reactants apart. It's negative where the saddle lies below the gas's level.", "eV": {"r²SCAN+rVV10": -0.49, "HSE06-D3(BJ)": -0.29, "rev-vdW-DF2": -0.3, "RPBE": 0.81, "ωB97M-V on a cluster": -0.3}, "agreement": "The slab's 3 methods with dispersion agree on the sign, and span 0.20 eV, or 41% of r²SCAN+rVV10's value. RPBE, without dispersion, has the opposite sign to r²SCAN+rVV10.", "zero_point_term_to_add_eV": {"r²SCAN+rVV10": 0.21}}, {"quantity": "reverse barrier", "definition": "The energy of the saddle less that of the path's end.", "eV": {"r²SCAN+rVV10": 2.01, "HSE06-D3(BJ)": 2.05, "rev-vdW-DF2": 1.81, "RPBE": 2.14, "ωB97M-V on a cluster": 2.0}, "agreement": "The slab's 3 methods with dispersion span 0.24 eV, or 12% of r²SCAN+rVV10's value.", "zero_point_term_to_add_eV": {"r²SCAN+rVV10": -0.02}}, {"quantity": "adsorption energy", "definition": "The energy of the adsorbed complex less that of the reactants apart. It's negative where the gas binds, before it reacts. Only places near the reacting sites were searched.", "eV": {"r²SCAN+rVV10": -2.0, "HSE06-D3(BJ)": -1.86, "rev-vdW-DF2": -1.8, "RPBE": -0.94, "ωB97M-V on a cluster": -1.82}, "agreement": "The slab's 3 methods with dispersion agree on the sign, and span 0.20 eV, or 10% of r²SCAN+rVV10's value. RPBE, without dispersion, has the same sign as r²SCAN+rVV10.", "zero_point_term_to_add_eV": {"r²SCAN+rVV10": 0.23}}, {"quantity": "reaction energy", "definition": "The energy of the products apart less that of the reactants apart. It's negative where the step releases energy. The surface after was relaxed from this path's end, and may not be in its lowest form.", "eV": {"r²SCAN+rVV10": -2.0, "HSE06-D3(BJ)": -1.92, "rev-vdW-DF2": -1.7, "RPBE": -1.23, "ωB97M-V on a cluster": -1.91}, "agreement": "The slab's 3 methods with dispersion agree on the sign, and span 0.30 eV, or 15% of r²SCAN+rVV10's value. RPBE, without dispersion, has the same sign as r²SCAN+rVV10.", "zero_point_term_to_add_eV": {"r²SCAN+rVV10": 0.12}}, {"quantity": "reaction energy before anything leaves", "definition": "The energy of the path's end less that of the reactants apart.", "eV": {"r²SCAN+rVV10": -2.5, "HSE06-D3(BJ)": -2.33, "rev-vdW-DF2": -2.12, "RPBE": -1.33, "ωB97M-V on a cluster": -2.31}, "agreement": "The slab's 3 methods with dispersion agree on the sign, and span 0.38 eV, or 15% of r²SCAN+rVV10's value. RPBE, without dispersion, has the same sign as r²SCAN+rVV10.", "zero_point_term_to_add_eV": {"r²SCAN+rVV10": 0.23}}, {"quantity": "desorption energy of what leaves", "definition": "The energy of the products apart less that of the path's end. It includes the surface's relaxation afterwards, and no barrier to it was searched for.", "eV": {"r²SCAN+rVV10": 0.5, "HSE06-D3(BJ)": 0.41, "rev-vdW-DF2": 0.42, "RPBE": 0.1, "ωB97M-V on a cluster": 0.39}, "agreement": "The slab's 3 methods with dispersion agree on the sign, and span 0.09 eV, or 18% of r²SCAN+rVV10's value. RPBE, without dispersion, has the same sign as r²SCAN+rVV10.", "zero_point_term_to_add_eV": {"r²SCAN+rVV10": -0.11}}], "rate_constants": {"about": "log₁₀ of rates in s⁻¹ over one saddle at one site, by harmonic transition-state theory. Each takes its method's energies, and r²SCAN+rVV10's quantum vibrations of the atoms that the zero-point terms cover, with those under 50 cm⁻¹ raised to that. The spread is that of the methods with dispersion. It isn't the whole error, since tunnelling, other paths, anharmonic motion and the other atoms' entropy are left out. None is given where a barrier is too low for the theory, or from a molecule that the method binds by under 3kT. They haven't been checked against measurements, and aren't rates of growth or etching.", "tables": [{"of": "From the adsorbed complex over the saddle. The molecule can desorb instead, so this doesn't rank gases by how readily they react. ", "rates": [{"celsius": 25, "log10_per_second": {"r²SCAN+rVV10": -12.3, "HSE06-D3(BJ)": -13.4, "rev-vdW-DF2": -12.0, "RPBE": -16.4, "ωB97M-V on a cluster": -12.3}, "spread_in_decades": 1.4}, {"celsius": 250, "log10_per_second": {"r²SCAN+rVV10": -1.3, "HSE06-D3(BJ)": -2.0, "rev-vdW-DF2": -1.2, "RPBE": -3.7, "ωB97M-V on a cluster": -1.4}, "spread_in_decades": 0.8}, {"celsius": 600, "log10_per_second": {"r²SCAN+rVV10": 4.5, "HSE06-D3(BJ)": 4.1, "rev-vdW-DF2": 4.6, "RPBE": 3.1, "ωB97M-V on a cluster": 4.5}, "spread_in_decades": 0.5}]}, {"of": "Backwards from the path's end over the saddle. The molecule can desorb instead, so this doesn't rank gases by how readily they react. ", "rates": [{"celsius": 25, "log10_per_second": {"r²SCAN+rVV10": -21.1, "HSE06-D3(BJ)": -21.7, "rev-vdW-DF2": -17.7, "RPBE": null, "ωB97M-V on a cluster": -20.9}, "spread_in_decades": 4.0}, {"celsius": 250, "log10_per_second": {"r²SCAN+rVV10": -6.6, "HSE06-D3(BJ)": -7.0, "rev-vdW-DF2": -4.7, "RPBE": null, "ωB97M-V on a cluster": -6.5}, "spread_in_decades": 2.3}, {"celsius": 600, "log10_per_second": {"r²SCAN+rVV10": 1.0, "HSE06-D3(BJ)": 0.8, "rev-vdW-DF2": 2.2, "RPBE": null, "ωB97M-V on a cluster": 1.1}, "spread_in_decades": 1.4}]}]}, "notes": ["A separate search over sites and conformers found no product of this equation alone that lies more than 0.05 eV below this path's."], "states": {"about": "All of these are r²SCAN+rVV10's, unless a key names another method. An atom's number is its place in the cell, and a bonded neighbour is any atom within about 1.3 times the sum of the covalent radii, which at a saddle can be a mere contact. Energies count from the surface before the step, with any arriving gas far away. An imaginary wavenumber is from DFT's curvature along a direction that the optimiser's model gave, so its size is roughly a lower limit. Stiff vibrations are the harmonic ones above 1300 cm⁻¹, of the atoms around the reacting bonds alone. A slab's gap and edges are those of the whole thin slab at its k-points, surface states and underside included, so they aren't the material's own. Where a molecule has no bound empty level, its LUMO is a state of its box. The dipole is the whole cell's, and is positive where its positive end is on top. Bader's charges are from VASP's smooth valence density, in basins that critic2 found, and in tests lay up to 0.23 e from those of our DFT code (about 6% of Si's, and 10% of H's). ", "in_order": [{"state": "the surface before the step", "is": "a minimum", "lengths_Å": {"Si72–O93": 1.66}, "stiff_vibrations_per_cm": [3859], "bonded_neighbours_Å": {"Si72": "O91 1.62, O60 1.64, O70 1.64, O93 1.66", "O93": "Si74 1.64, Si72 1.66"}, "bader_charges_e": {"Si72": 3.24, "O93": -1.61}, "gap_eV": {"r²SCAN+rVV10": 5.78, "HSE06-D3(BJ)": 6.89}, "band_edges_from_the_vacuum_eV": {"r²SCAN+rVV10": {"highest_filled": -8.0, "lowest_empty": -2.22}, "HSE06-D3(BJ)": {"highest_filled": -8.95, "lowest_empty": -2.05}}, "dipole_e_Å": -0.42, "angles_deg": {"Si72–O93–Si74": 143}}, {"state": "the first arriving gas", "is": "a molecule of H₂O", "lengths_Å": {"O96–H97": 0.96}, "stiff_vibrations_per_cm": [1629, 3778, 3882], "bonded_neighbours_Å": {"O96": "H97 0.96, H98 0.96", "H97": "O96 0.96"}, "bader_charges_e": {"O96": -1.25, "H97": 0.62}, "homo_lumo_gap_eV": {"r²SCAN+rVV10": 7.19, "HSE06-D3(BJ)": 7.95}}, {"state": "the second arriving gas", "is": "a molecule of H₂O", "lengths_Å": {"O99–H100": 0.96}, "stiff_vibrations_per_cm": [1629, 3778, 3882], "bonded_neighbours_Å": {"O99": "H100 0.96, H101 0.96", "H100": "O99 0.96"}, "bader_charges_e": {"O99": -1.25, "H100": 0.62}, "homo_lumo_gap_eV": {"r²SCAN+rVV10": 7.19, "HSE06-D3(BJ)": 7.95}}, {"state": "the adsorbed complex", "is": "a minimum off the path, the lowest that was found with the gas whole, which may lie at another site", "energy_eV": -2.0, "lengths_Å": {"O99–H97": 2.6, "O96–H97": 0.98, "O99–H100": 0.99, "O99–Si74": 1.77, "H100–O91": 1.75}, "stiff_vibrations_per_cm": [1597, 1739, 2411, 3265, 3472, 3780, 3831], "bonded_neighbours_Å": {"Si74": "O78 1.67, O63 1.67, O93 1.75, O99 1.77, O77 1.83", "O91": "H92 0.96, Si72 1.65", "O96": "H98 0.97, H97 0.98", "H97": "O96 0.98", "O99": "H100 0.99, H101 1.04, Si74 1.77", "H100": "O99 0.99"}, "bader_charges_e": {"Si74": 3.24, "O91": -1.46, "O96": -1.25, "H97": 0.66, "O99": -1.45, "H100": 0.72, "sum over the atoms from the gas": 0.02}, "gap_eV": {"r²SCAN+rVV10": 5.5, "HSE06-D3(BJ)": 6.61}, "dipole_e_Å": -0.3, "other_bonds_since_the_reactants": "Si74–O99 formed"}, {"state": "the path's start", "is": "a minimum", "energy_eV": -0.59, "lengths_Å": {"Si72–O96": 1.86, "O99–H97": 2.64, "O93–H100": 2.37, "O96–H97": 0.99, "O99–H100": 0.96, "Si72–O93": 1.85}, "other_bonds_since_the_reactants": "O50–Si71 formed"}, {"state": "the saddle", "is": "a saddle", "energy_eV": -0.49, "lengths_Å": {"Si72–O96": 1.77, "O99–H97": 2.6, "O93–H100": 1.93, "O96–H97": 1.0, "O99–H100": 0.97, "Si72–O93": 2.27}, "angles_deg": {"H97–O96–Si72": 113, "O93–Si72–O96": 78, "O96–H97–O99": 93, "H100–O99–H97": 91, "O99–H100–O93": 154, "Si72–O93–H100": 83}, "stiff_vibrations_per_cm": [1653, 1726, 2569, 3170, 3550, 3761, 3828], "bonded_neighbours_Å": {"Si72": "O91 1.62, O60 1.64, O70 1.67, O96 1.77, O93 2.27", "O93": "Si74 1.57, Si72 2.27", "O96": "H97 1.00, H98 1.03, Si72 1.77", "H97": "O96 1.00", "O99": "H101 0.96, H100 0.97", "H100": "O99 0.97"}, "bader_charges_e": {"Si72": 3.21, "O93": -1.55, "O96": -1.47, "H97": 0.72, "O99": -1.29, "H100": 0.65}, "gap_eV": {"r²SCAN+rVV10": 5.33, "HSE06-D3(BJ)": 6.53}, "dipole_e_Å": -0.51, "other_bonds_since_the_reactants": "O50–Si71 formed"}, {"state": "the path's end", "is": "a minimum", "energy_eV": -2.5, "lengths_Å": {"Si72–O96": 1.64, "O99–H97": 0.97, "O93–H100": 1.0, "O96–H97": 2.13, "O99–H100": 1.66, "Si72–O93": 3.45}, "stiff_vibrations_per_cm": [1641, 3078, 3592, 3672, 3730, 3819], "bonded_neighbours_Å": {"Si72": "O91 1.61, O60 1.62, O70 1.64, O96 1.64", "O93": "H100 1.00, Si74 1.60", "O96": "H98 0.97, Si72 1.64", "H97": "O99 0.97", "O99": "H101 0.96, H97 0.97", "H100": "O93 1.00"}, "bader_charges_e": {"Si72": 3.23, "O93": -1.51, "O96": -1.47, "H97": 0.66, "O99": -1.26, "H100": 0.71}, "gap_eV": {"r²SCAN+rVV10": 5.94, "HSE06-D3(BJ)": 7.07}, "dipole_e_Å": -0.42}, {"state": "the surface after the step", "is": "a minimum", "lengths_Å": {"Si72–O96": 1.62, "O93–H100": 0.97, "Si72–O93": 3.53}, "stiff_vibrations_per_cm": [3612, 3753, 3833], "bonded_neighbours_Å": {"Si72": "O60 1.61, O96 1.62, O70 1.63, O91 1.63", "O93": "H100 0.97, Si74 1.60", "O96": "H98 0.97, Si72 1.62", "H100": "O93 0.97"}, "bader_charges_e": {"Si72": 3.24, "O93": -1.5, "O96": -1.48, "H100": 0.71}, "gap_eV": {"r²SCAN+rVV10": 5.78, "HSE06-D3(BJ)": 6.87}, "band_edges_from_the_vacuum_eV": {"r²SCAN+rVV10": {"highest_filled": -7.62, "lowest_empty": -1.84}, "HSE06-D3(BJ)": {"highest_filled": -8.57, "lowest_empty": -1.7}}, "dipole_e_Å": -0.3}, {"state": "the leaving gas", "is": "a molecule of H₂O", "lengths_Å": {"O99–H97": 0.96}, "stiff_vibrations_per_cm": [1636, 3783, 3887], "bonded_neighbours_Å": {"H97": "O99 0.96", "O99": "H101 0.96, H97 0.96"}, "bader_charges_e": {"H97": 0.61, "O99": -1.24}, "homo_lumo_gap_eV": {"r²SCAN+rVV10": 7.2, "HSE06-D3(BJ)": 7.96}}]}, "structures": {"about": "Positions in Å of the reacting groups and the atoms that hold them, with the vacuum along +z. The minima and saddles are r²SCAN+rVV10's. The slab is periodic in its plane, so two bonded atoms may be printed a cell apart.", "the path's start": "O60 8.02 5.82 13.13; O70 9.69 6.61 14.99; Si72 8.34 5.57 14.76; Si74 7.06 2.70 14.55; O91 7.37 6.59 15.63; O93 7.22 4.16 15.20; O96 9.62 4.23 14.60; H97 10.42 4.37 15.17; H98 9.34 3.27 14.71; O99 9.00 4.96 17.32; H100 8.14 4.52 17.35; H101 8.77 5.89 17.44", "the saddle": "O60 8.00 5.86 13.14; O70 9.73 6.73 14.91; Si72 8.42 5.70 14.72; Si74 6.94 2.66 14.60; O91 7.44 6.45 15.78; O93 7.00 4.04 15.35; O96 9.48 4.28 14.75; H97 10.27 4.39 15.35; H98 9.15 3.31 14.80; O99 8.83 4.21 17.51; H100 8.01 4.09 16.98; H101 8.66 5.01 18.02", "the path's end": "O60 8.12 6.01 13.05; O70 9.81 6.93 14.95; Si72 8.67 5.83 14.57; Si74 7.27 2.21 14.97; O91 7.51 5.95 15.68; O93 7.00 3.26 16.15; O96 9.40 4.36 14.58; H97 9.83 3.77 16.58; H98 9.42 3.96 13.71; O99 9.29 3.69 17.39; H100 7.80 3.41 16.73; H101 9.38 4.56 17.81"}, "notes_on_the_results": {"doubts": ["The path's start lies 1.41 eV above the adsorbed complex. No path up to it was converged, so a higher saddle may lie there.", "In the adsorbed complex a molecule is bonded to Si74, away from the reacting bond. The gas binds there by 2.00 eV in r²SCAN+rVV10, so much of a barrier that counts from there may be its release."]}, "run_times": ["search for the lowest product with the learned potential PET-MAD and D3(BJ), 2 runs (98 to 101 atoms): 462 to 515 s each on 16 vCPUs (AMD EPYC, Intel Xeon).", "search for the step's paths with the learned potential PET-MAD and D3(BJ) (101 atoms): 6,762 s on 16 vCPUs (Intel Xeon).", "starts for a second search with the learned potential PET-MAD and D3(BJ) (101 atoms): 430 s on 8 vCPUs (AMD EPYC).", "searches for saddles and their ends with a learned potential, and not DFT (101 atoms): 132 s on one shared H100.", "single points on a second search's paths with the learned potential PET-MAD and D3(BJ) (101 atoms): 191 s on 4 vCPUs (AMD EPYC).", "first guesses at the step's saddles with the learned potential PET-MAD and D3(BJ) (98 atoms): 586 s on 16 vCPUs (AMD EPYC).", "relaxations with a learned potential, and not DFT (98 atoms): 37 s on one shared H100.", "checks of the proposed structures with the learned potential PET-MAD and D3(BJ) (98 atoms): 23 s on 8 vCPUs (Intel Xeon).", "search for adsorbed complexes with the learned potential PET-MAD and D3(BJ), 2 runs (101 atoms): 979 to 1,304 s each on 16 vCPUs (AMD EPYC, Intel Xeon).", "single points of a molecule or a capped cluster in HSE06-D3(BJ), ωB97M-V, r²SCAN+rVV10, in a triple-zeta basis, in PySCF (28 atoms): 570 s on 16 vCPUs (Intel Xeon).", "single points of a molecule or a capped cluster in HSE06-D3(BJ), ωB97M-V, r²SCAN+rVV10, in a triple-zeta basis, in PySCF, 2 runs (3 atoms): 12 s each on 8 vCPUs (AMD EPYC, Intel Xeon).", "single points of a molecule or a capped cluster in HSE06-D3(BJ), ωB97M-V, r²SCAN+rVV10, in a triple-zeta basis, in PySCF, 4 runs (31 to 34 atoms): 257 to 722 s each on 32 vCPUs (AMD EPYC, Intel Xeon)."]}